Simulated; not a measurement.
{"formula": "MgH2", "space_group": "P4_2/mnm", "property": "relaxed structure and ground state", "method": {"name": "SCAN", "program": "VASP 6.6.1", "in_general": "The crystal is relaxed with density functional theory in VASP, a plane-wave PAW code, using SCAN, a meta-GGA functional, with spin. DFT starts from a learned potential's guess (PET-MAD or PET-OMat) where that lies near the starting structure, and from the starting structure too where the guess goes far. A few collinear magnetic orders are tried wherever a moment survives, and the relaxation keeps the starting symmetry unless such an order lowers it. All this is at 0 K, for perfectly ordered crystals, without zero-point energy, spin–orbit coupling, a Hubbard U or long-range dispersion forces. VASP gives the energies, forces and stresses, and our own optimiser moves the atoms and the cell, with the stress corrected for the finite cutoff."}, "values": {"volume_Å3_per_atom": 9.93, "density_g_per_cm3": 1.47, "formation_energy_eV_per_atom": -0.28, "band_gap_eV": 4.36, "least_direct_gap_eV": 5.24, "magnetic_order": "none"}, "structure": {"cell": {"a": 4.468, "c": 2.983}, "sites": [["Mg", "2a", 0, 0, 0], ["H", "4f", 0.3047, 0.3047, 0]], "relaxed_in": "SCAN", "starting_structure": "a measured one from the Crystallography Open Database", "before_relaxation": {"space_group": "P4_2/mnm", "cell": {"a": 4.517, "c": 3.021}, "sites": [["Mg", "2a", 0, 0, 0], ["H", "4f", 0.306, 0.306, 0]]}}, "measured": ["Measured at an unlisted temperature: a = 4.517 Å and c = 3.021 Å (Ellinger et al., Journal of the American Chemical Society 77, 2647, 1955; COD 4124639). The relaxed volume is 3.4% smaller. In the measured cell, the relaxed fractional coordinates put every atom within 0.01 Å of its measured place."], "notes_on_the_results": {"notes": ["Relaxed MgH₂: space group P4_2/mnm, 6 atoms in the primitive cell, 9.93 Å³ per atom, 1.47 g/cm³", "Neighbours: Mg has 6 H (2 at 1.93 and 4 at 1.94 Å) [MgH₆ octahedron, angles 79 to 101°]. H has 3 Mg (1 at 1.93 and 2 at 1.94 Å). The shortest Mg–Mg distance is 2.98 Å.", "Formation energy: −0.280 eV per atom, from hcp Mg (space group P6_3/mmc) and H₂ molecules.", "Magnetism: no moments survive from a start with parallel spins.", "Band gap (SCAN): 4.36 eV, indirect, from a point near k = (0.15, 0.15, 0.04) to a point near k = (0.39, 0.39, 0.5). The least direct gap is 5.24 eV, at a point near k = (0.36, 0.36, 0.5). Here k is in the reciprocal axes of the conventional cell."]}, "run_times": {"this_calculation": ["VASP, SCAN single point, 2 runs (6 atoms): 31 s (320 k-points) and 36 s (72 k-points, spin-polarised, light settings) on 4 vCPUs (Intel Xeon).", "The learned potential PET-OMat, finite-difference Hessian to precondition DFT's relaxation (6 atoms): 10 s on 4 vCPUs (Intel Xeon).", "VASP, SCAN relaxation (6 atoms, 72 k-points, 3 steps): 48 s on 4 vCPUs (Intel Xeon).", "VASP, SCAN single point with band energies (6 atoms, 144 k-points, bands at 146 k-points): 1.9 min on 4 vCPUs (Intel Xeon).", "Together these used 16 vCPU-minutes."]}}